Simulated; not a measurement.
{"formula": "GdCu4Al8", "space_group": "I4/mmm", "property": "altermagnetism and spin splitting", "method": {"name": "r²SCAN", "program": "dft", "known_error": "Its classing of a given order agreed with a second analysis for all 137 antiferromagnets in our tests, so it is as sure as the calculated order and structure."}, "notes": ["The remaining notes are on the crystal's structure and ground state.", "r²SCAN can choose the wrong magnetic order in a metal."], "structure": {"cell": {"a": 8.748, "c": 5.1}, "sites": [["Gd", "2a", 0, 0, 0], ["Cu", "8f", 0.25, 0.25, 0.25], ["Al", "8i", 0.3481, 0, 0], ["Al", "8j", 0.2801, 0.5, 0]], "relaxed_in": "r²SCAN", "starting_structure": "a calculated one from the Materials Project"}, "values": {"is_altermagnet": false, "largest_spin_moment_within_a_sphere_μB": 7.14}, "ground_state": {"method": "r²SCAN", "program": "dft", "energy_above_hull_meV_per_atom": 0, "magnetic_order": "antiferromagnetic"}, "notes_on_the_results": {"notes": ["In the calculated order, spins are parallel out to 5.10 Å, and opposed in all of the Gd–Gd pairs at 6.69 Å and in none at 8.75 Å. The real crystal's pattern can be another.", "It isn't an altermagnet, since a translation takes one spin's atoms to the other's, which makes the two spins' bands the same at every k-point. None of the orders that were searched is one."]}}